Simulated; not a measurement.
{"formula": "Hf3TiP4", "space_group": "P3m1", "property": "electric field gradients and quadrupole couplings", "method": {"name": "r²SCAN", "program": "dft", "known_error": "In our tests on 74 crystals, 83 quadrupole couplings of various elements lay typically 10% from the measured ones, and within 25% four times in five, though small ones can be far off."}, "notes": ["The gradients are for atoms at rest. Vzz is the tensor's principal value of largest size. A coupling is the size of eQVzz/h, for the isotope's tabulated quadrupole moment Q (Stone, IAEA, INDC(NDS)-0833, 2021). A site's number counts its element's sites in the structure's order.", "Spin–orbit coupling is left out, which can move the gradients at and beside Hf. In our tests it moved some heavy elements' by next to nothing, and Bi's in Bi₂Se₃ by over half."], "caution": "Some of these results are doubtful; see the notes after them.", "structure": {"cell": {"a": 3.63, "c": 12.176}, "sites": [["Hf", "1a", 0, 0, 0], ["Hf", "1a", 0, 0, 0.2725], ["Hf", "1b", "1/3", "2/3", 0.5126], ["Ti", "1b", "1/3", "2/3", 0.7748], ["P", "1a", 0, 0, 0.6477], ["P", "1b", "1/3", "2/3", 0.1364], ["P", "1c", "2/3", "1/3", 0.3923], ["P", "1c", "2/3", "1/3", 0.8797]], "relaxed_in": "r²SCAN", "starting_structure": "a calculated one from the Open Quantum Materials Database"}, "values": {"sites": {"Hf1": {"Vzz_1e21_V_per_m2": -7.66, "asymmetry": 0.0, "isotope": "177Hf", "quadrupole_coupling_size_MHz": 625, "highest_NQR_line_MHz": 134}, "Hf2": {"Vzz_1e21_V_per_m2": -8.12, "asymmetry": 0.0, "isotope": "177Hf", "quadrupole_coupling_size_MHz": 662, "highest_NQR_line_MHz": 142}, "Hf3": {"Vzz_1e21_V_per_m2": -7.97, "asymmetry": 0.0, "isotope": "177Hf", "quadrupole_coupling_size_MHz": 649, "highest_NQR_line_MHz": 139}, "Ti": {"Vzz_1e21_V_per_m2": -2.0, "asymmetry": 0.0, "Vzz_axis": "along c", "isotope": "49Ti", "quadrupole_coupling_size_MHz": 12.0, "highest_NQR_line_MHz": 2.56}, "P1": {"Vzz_1e21_V_per_m2": -0.22, "asymmetry": 0.0}, "P2": {"Vzz_1e21_V_per_m2": -0.01}, "P3": {"Vzz_1e21_V_per_m2": 1.14, "asymmetry": 0.0}, "P4": {"Vzz_1e21_V_per_m2": 1.17, "asymmetry": 0.0}}}, "ground_state": {"method": "r²SCAN", "program": "dft", "energy_above_hull_meV_per_atom": 5, "magnetic_order": "none"}, "notes_on_the_results": {"notes": ["At Hf1, Hf2, Hf3, P1, P2, P3 and P4, a coarser mesh of k-points may change the gradient by up to a quarter, or by 0.04 × 10²¹ V/m² where it is small.", "At P2 the asymmetry comes out as 0.00. Only Vzz is given as a value, and it shows only that the gradient is near zero, since in a metal so small a one may be mostly the k-mesh's noise."]}, "run_times": {"this_property": ["r²SCAN single point with electric field gradients, 2 runs (8 atoms): 26 s (1,800 k-points) and 28 s (3,549 k-points) on 16 vCPUs (AMD EPYC)."]}}